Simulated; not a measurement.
{"formula": "ThCu6", "space_group": "Pnma", "property": "orbital make-up of the electronic states", "method": {"name": "r²SCAN, with Löwdin's projections of the states", "program": "our DFT code", "known_error": "In our tests on 61 crystals, our DFT code and VASP agreed within 0.05 eV on a centre and 1 point on a share nine times in ten, but another choice of orbitals often changes a share by 10 to 60% of itself, and typically moves a centre by 0.1 eV, or by 0.3 for an early metal's d and 0.7 for a metal's p."}, "notes": ["Our DFT code projects the states on free atoms' orbitals, made orthogonal by Löwdin's method, and our own script averages over energy, so counts and shares are approximate.", "A shell's centre is the mean energy of the middle 80% of its filled states, over all its element's atoms, and its marks are the means around their 10% and 90% points. Its count includes its share of the bonds, so a formally empty shell has one too.", "Energies are from the Fermi level, and states are counted down to −12 eV, or −17 for Th 6d. A shell may have gaps between its marks, so its centre is a mean and needn't be a level. Weight in a distant band can pull a mark far out, and the centre too.", "Densities of states are of both spins, and are converged to about 5%, except beside narrow peaks and in dips. Those at the Fermi level are averaged over about 0.1 eV, so beside a steep edge they take in its tail.", "The d shell of Th is wide enough to take in part of the neighbours' states, so its weight in the filled states and at the Fermi level can be too high.", "The f shell of Th is empty in the free atom, so its count is mixed in from other states, and its weight in the filled states and at the Fermi level depends much on the projection.", "These states are calculated without spin–orbit coupling, which would split Th 5f and Th 6d."], "caution": "Some of these results are doubtful; see the notes after them.", "structure": {"cell": {"a": 8.041, "b": 5.05, "c": 10.047}, "sites": [["Th", "4c", 0.2389, 0.25, 0.0645], ["Cu", "4c", 0.0989, 0.25, 0.515], ["Cu", "4c", 0.1824, 0.25, 0.7554], ["Cu", "4c", 0.3531, 0.25, 0.3581], ["Cu", "4c", 0.4375, 0.25, 0.599], ["Cu", "8d", 0.064, 0.0047, 0.3092]], "relaxed_in": "r²SCAN", "starting_structure": "a calculated one from the Materials Project"}, "values": {"filled_shells": {"Th 6d": {"electrons_per_atom": 3.4, "centre_eV": -2.96, "lower_mark_eV": -5.6, "upper_mark_eV": -0.4}, "Th 5f": {"electrons_per_atom": 0.6, "centre_eV": -2.22, "lower_mark_eV": -4.4, "upper_mark_eV": -0.2}, "Cu 3d": {"electrons_per_atom": 9.7, "centre_eV": -3.19, "lower_mark_eV": -4.5, "upper_mark_eV": -2.1}}, "states_at_the_fermi_level_per_eV_per_atom": 0.44, "mean_states_per_eV_per_atom_in_ranges_from_the_fermi_level": {"−1.5 to 0 eV": 0.46, "−0.3 to 0 eV": 0.4, "0 to 0.3 eV": 0.42, "0 to 1.5 eV": 0.38}, "shares_at_the_fermi_level_percent": {"Th 6d": 28, "Cu 3d": 18, "Th 5f": 11, "the rest": 42}, "states_at_the_fermi_level_per_eV_per_atom_of_its_element": {"Th 6d": 0.86, "Th 5f": 0.34, "Cu 3d": 0.093}}, "ground_state": {"method": "r²SCAN", "program": "our DFT code", "energy_above_hull_meV_per_atom": 0, "magnetic_order": "none"}, "notes_on_the_results": {"notes": ["Within 1.5 eV of the Fermi level the density of states, per eV and atom and averaged over about 0.1 eV, is highest (0.64) at the lower end of that range. Within 1.5 eV of the Fermi level it is lowest (0.26) at +0.85 eV.", "The rest of the states lies in shells that aren't named, such as most elements' outer s, or in no orbital, as between the atoms. At the Fermi level it is so large that the named shells are a poor description. Most metals' empty p shells aren't projected on, so their neighbours' counts and shares take in part of that weight.", "The remaining notes are on the crystal's structure and ground state.", "Learned potentials relaxed some other structures of this formula and put them higher, and DFT didn't calculate them, so one may still be lower."]}, "run_times": {"this_property": ["Our DFT code, r²SCAN single point with density of states (28 atoms, 140 k-points, 728-point k-mesh for the density of states): 4.3 min on 16 vCPUs (Intel Xeon)."]}}